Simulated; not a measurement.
{"material": "Ni(001) on MoN(10−10) (δ-MoN structure)", "family": "metal films on conducting carbides and nitrides", "design": {"metal": "Ni(001)", "substrate": "MoN(10-10)"}, "interface": "Ni(001) on MoN(10−10) (δ-MoN structure)", "metal_structure": "fcc", "model": "A clean film on a clean face, at 0 K. It is strained to a common cell with at least six of its atoms to a layer, and never to a smaller one or a multiple of that, even where the two lattices match, so it usually meets the face at many different sites. The work of adhesion is the work to part them, or twice the metal's surface energy if that is less. The contact angle follows from it by the Young–Dupré equation.", "method": "r²SCAN+rVV10 with PAW at 450 eV, in the DFT code. The learned potential PET-MAD searched for the face's reconstruction and the film's placing, and DFT relaxed the lowest that it found, with the ceramic's lower half held and the film's outer layers rigid. There is no dipole correction. Each material's crystal and surface energy, and an insulator's band edges, were calculated once beforehand, and aren't among this design's timed runs.", "check_against_measurements": {"summary": "The work of adhesion was compared with published wetting, mostly read at second hand (Samsonov 1980, Xiao 1996, Nicholas 1998, Frage 2002, and others). Nearly all is of liquid drops, whose works were divided by 0.78, the median ratio of the liquids' measured tensions to the calculated surface energies. Only six pairs on these crystals were scored, too few for a verdict. Changes between Ag, Cu, Co and Ni on TiN were 0.89 J/m² off, against 1.68 for predicting none. The one change of substrate was 2.7 J/m² off, against a single doubtful angle for Co on ZrN, so the least change is supported only for a change of metal. On TiN and TiC, Ag, Cu, Co and Sn came out 0.5 to 1.2 J/m² too high. Pairs that reacted in the laboratory or were disputed were left out, though some are allowed here, such as Co on TiC. The angle was not scored, and the height is unchecked. Those six are all on the rock salt structure. Two that were found later, Cu on Mo₂C and Ag on Ti₂SnC, were missed by 0.1 and 0.2 J/m². The second was calculated to wet fully, so its value is just twice silver's surface energy. The other structures are unchecked, as are films of Sb, Bi and compounds.", "properties": {"work of adhesion": {"bar": "missed, with an error in a change of 1.30 J/m² where at most 0.45 was allowed, on 4 independent changes where 8 were needed", "least_change_taken_as_resolved": "1.5 J/m²"}}}, "warnings": ["The pair was screened for reactions by a potential with no spin, which can miss this metal's."], "work_of_adhesion_J_per_m2": 3.33, "work_to_part_J_per_m2": 3.33, "work_to_part_before_sides_relax_J_per_m2": 3.6, "work_to_part_by_PET_MAD_J_per_m2": 2.84, "contact_angle_degrees": 82, "metal_surface_energy_J_per_m2": 2.91, "ceramic_surface_energy_mean_of_both_faces_J_per_m2": 2.47, "first_layer_above_highest_ceramic_atom_angstrom": 1.56, "first_layer_to_nearest_ceramic_atom": {"Ni–N": {"least_angstrom": 1.8, "mean_angstrom": 2.07}, "Ni–Mo": {"least_angstrom": 2.56, "mean_angstrom": 2.69}}, "in_the_top_angstrom_of_a_cell_of_the_bare_face": "3 N and 4 Mo", "area_angstrom2": 128.9, "film_principal_strains": [0.0636, -0.0395], "angle_as_laid_between_film_shortest_in_plane_bond_and_face_shortest_repeat_degrees": 26.9, "k_mesh": [5, 1, 1], "crystals": ["MoN is indexed in P63mc, with a = 5.723 Å, c = 5.630 Å, as DFT relaxed it. It started from the Crystallography Open Database's entry 1532798, which PET-MAD relaxed first."], "structure_relaxed_by_PET_MAD": {"cell_angstrom": [[0.0, 5.63, 0.0], [-22.894, 0.0, 0.0], [0.0, 0.0, 26.593]], "elements": ["N", "N", "N", "N", "N", "N", "N", "N", "Mo", "Mo", "Mo", "Mo", "Mo", "Mo", "Mo", "Mo", "Mo", "Mo", "Mo", "Mo", "Mo", "Mo", "Mo", "Mo", "N", "N", "N", "N", "N", "N", "N", "N", "N", "N", "N", "N", "N", "N", "N", "N", "Mo", "Mo", "Mo", "Mo", "Mo", "Mo", "Mo", "Mo", "Mo", "Mo", "Mo", "Mo", "Mo", "Mo", "Mo", "Mo", "N", "N", "N", "N", "N", "N", "N", "N", "N", "N", "N", "N", "N", "N", "N", "N", "Mo", "Mo", "Mo", "Mo", "Mo", "Mo", "Mo", "Mo", "Mo", "Mo", "Mo", "Mo", "Mo", "Mo", "Mo", "Mo", "N", "N", "N", "N", "N", "N", "N", "N", "N", "N", "N", "N", "N", "N", "N", "N", "Mo", "Mo", "Mo", "Mo", "Mo", "Mo", "Mo", "Mo", "Mo", "Mo", "Mo", "Mo", "Mo", "Mo", "Mo", "Mo", "N", "N", "N", "N", "N", "N", "N", "N", "Ni", "Ni", "Ni", "Ni", "Ni", "Ni", "Ni", "Ni", "Ni", "Ni", "Ni", "Ni", "Ni", "Ni", "Ni", "Ni", "Ni", "Ni", "Ni", "Ni", "Ni", "Ni", "Ni", "Ni", "Ni", "Ni", "Ni", "Ni", "Ni", "Ni", "Ni", "Ni", "Ni", "Ni", "Ni", "Ni", "Ni", "Ni", "Ni", "Ni", "Ni", "Ni", "Ni", "Ni", "Ni", "Ni", "Ni", "Ni", "Ni", "Ni", "Ni", "Ni", "Ni", "Ni", "Ni", "Ni", "Ni", "Ni", "Ni", "Ni", "Ni", "Ni", "Ni", "Ni", "Ni", "Ni", "Ni", "Ni", "Ni", "Ni", "Ni", "Ni", "Ni", "Ni", "Ni", "Ni", "Ni", "Ni", "Ni", "Ni", "Ni", "Ni", "Ni", "Ni"], "positions_angstrom": [[-4.288, 4.186, 5.59], [-10.011, 4.186, 5.59], [-15.734, 4.186, 5.59], [-21.458, 4.186, 5.59], [-1.424, 4.196, 5.5], [-7.148, 4.196, 5.5], [-12.871, 4.196, 5.5], [-18.594, 4.196, 5.5], [-2.812, 2.825, 6.243], [-8.536, 2.825, 6.243], [-14.259, 2.825, 6.243], [-19.982, 2.825, 6.243], [-0.028, 5.572, 6.238], [-5.752, 5.572, 6.238], [-11.475, 5.572, 6.238], [-17.199, 5.572, 6.238], [-0.038, 2.823, 6.262], [-5.762, 2.823, 6.262], [-11.485, 2.823, 6.262], [-17.209, 2.823, 6.262], [-2.816, 5.578, 6.24], [-8.539, 5.578, 6.24], [-14.262, 5.578, 6.24], [-19.986, 5.578, 6.24], [-1.422, 1.383, 5.604], [-7.145, 1.383, 5.604], [-12.868, 1.383, 5.604], [-18.592, 1.383, 5.604], [-4.288, 1.391, 6.772], [-10.011, 1.391, 6.772], [-15.735, 1.391, 6.772], [-21.458, 1.391, 6.772], [-0.004, 4.248, 7.83], [-5.728, 4.248, 7.83], [-11.451, 4.248, 7.83], [-17.174, 4.248, 7.83], [-2.849, 4.162, 7.829], [-8.572, 4.162, 7.829], [-14.296, 4.162, 7.829], [-20.019, 4.162, 7.829], [-4.236, 0.009, 8.526], [-9.959, 0.009, 8.526], [-15.682, 0.009, 8.526], [-21.406, 0.009, 8.526], [-1.493, 0.021, 8.553], [-7.216, 0.021, 8.553], [-12.94, 0.021, 8.553], [-18.663, 0.021, 8.553], [-4.334, 2.782, 8.55], [-10.057, 2.782, 8.55], [-15.781, 2.782, 8.55], [-21.504, 2.782, 8.55], [-1.375, 2.792, 8.59], [-7.099, 2.792, 8.59], [-12.822, 2.792, 8.59], [-18.546, 2.792, 8.59], [0.0, 1.276, 9.42], [-5.723, 1.276, 9.42], [-11.447, 1.276, 9.42], [-17.17, 1.276, 9.42], [-2.862, 1.454, 9.421], [-8.585, 1.454, 9.421], [-14.309, 1.454, 9.421], [-20.032, 1.454, 9.421], [-1.434, 4.196, 10.278], [-7.15, 4.181, 10.274], [-12.869, 4.166, 10.281], [-18.597, 4.181, 10.286], [-4.294, 4.262, 10.25], [-10.012, 4.246, 10.257], [-15.743, 4.26, 10.263], [-21.469, 4.277, 10.256], [-22.825, 2.824, 11.094], [-5.66, 2.805, 11.079], [-11.364, 2.787, 11.09], [-17.089, 2.81, 11.118], [-2.797, 5.638, 11.17], [-8.51, 5.603, 11.17], [-14.223, 5.603, 11.162], [-19.953, 5.64, 11.166], [-2.94, 2.845, 11.173], [-8.653, 2.812, 11.175], [-14.393, 2.81, 11.17], [-20.122, 2.846, 11.167], [-5.774, 5.57, 11.133], [-11.506, 5.556, 11.146], [-17.243, 5.575, 11.166], [-0.071, 5.588, 11.142], [-4.303, 1.384, 11.903], [-10.015, 1.342, 11.907], [-15.755, 1.329, 11.912], [-21.486, 1.376, 11.896], [-1.427, 1.465, 11.903], [-7.138, 1.424, 11.901], [-12.851, 1.432, 11.893], [-18.582, 1.48, 11.91], [-2.875, 4.247, 12.774], [-8.577, 4.213, 12.776], [-14.307, 4.215, 12.768], [-20.037, 4.246, 12.768], [-0.058, 4.309, 14.279], [-5.726, 4.231, 14.282], [-11.4, 4.148, 14.288], [-17.176, 4.23, 14.312], [-1.432, 0.046, 13.51], [-7.111, -0.022, 13.504], [-12.829, -0.036, 13.535], [-18.577, 0.04, 13.516], [-4.32, 0.028, 13.507], [-10.044, -0.037, 13.524], [-15.761, -0.052, 13.542], [-21.495, 0.027, 13.502], [-1.408, 2.866, 13.504], [-7.129, 2.803, 13.491], [-12.847, 2.805, 13.481], [-18.581, 2.882, 13.524], [-4.344, 2.855, 13.493], [-10.023, 2.786, 13.505], [-15.77, 2.794, 13.508], [-21.52, 2.87, 13.522], [-2.892, 1.492, 14.27], [-8.555, 1.361, 14.266], [-14.288, 1.397, 14.118], [-20.055, 1.451, 14.122], [-0.013, 1.455, 14.213], [-5.725, 1.416, 14.203], [-11.439, 1.378, 14.214], [-17.171, 1.414, 14.361], [-3.375, 2.722, 15.869], [-2.539, 0.497, 15.871], [-1.27, 4.085, 15.829], [-6.81, 3.713, 15.875], [-5.718, 1.42, 15.997], [-4.616, 4.76, 15.881], [-8.885, 2.349, 15.863], [-8.059, 5.748, 15.884], [-12.279, 3.198, 15.955], [-11.206, 0.989, 15.96], [-10.151, 4.384, 15.835], [-15.65, 3.932, 15.836], [-14.4, 1.808, 15.886], [-13.468, 5.205, 15.998], [-17.774, 2.38, 15.956], [-16.555, 0.453, 15.963], [-20.847, 3.264, 15.981], [-19.926, 1.028, 15.888], [-18.658, 4.536, 15.831], [-23.12, 1.844, 15.961], [-22.036, 5.276, 15.976], [-2.962, 4.461, 17.592], [-1.872, 2.33, 17.657], [-0.837, 0.166, 17.648], [-6.28, 5.32, 17.644], [-5.147, 3.147, 17.642], [-4.069, 0.982, 17.656], [-8.464, 4.005, 17.595], [-7.363, 1.854, 17.657], [-11.718, 4.827, 17.663], [-10.592, 2.67, 17.647], [-9.563, 0.507, 17.66], [-15.021, 5.605, 17.685], [-13.956, 3.462, 17.629], [-12.818, 1.345, 17.657], [-17.16, 4.233, 17.68], [-16.061, 2.126, 17.657], [-20.362, 5.003, 17.63], [-19.302, 2.863, 17.685], [-18.264, 0.711, 17.658], [-22.604, 3.636, 17.661], [-21.501, 1.496, 17.658], [-3.533, 2.758, 19.36], [-2.443, 0.613, 19.36], [-1.353, 4.098, 19.36], [-6.804, 3.562, 19.36], [-5.714, 1.418, 19.36], [-4.624, 4.903, 19.36], [-8.984, 2.222, 19.36], [-7.894, 5.707, 19.36], [-12.255, 3.026, 19.36], [-11.164, 0.882, 19.36], [-10.074, 4.367, 19.36], [-15.525, 3.83, 19.36], [-14.435, 1.686, 19.36], [-13.345, 5.171, 19.36], [-17.706, 2.49, 19.36], [-16.615, 0.345, 19.36], [-20.976, 3.294, 19.36], [-19.886, 1.15, 19.36], [-18.796, 4.635, 19.36], [-23.156, 1.954, 19.36], [-22.066, 5.439, 19.36], [-2.988, 4.501, 21.093], [-1.898, 2.356, 21.093], [-0.808, 0.211, 21.093], [-6.259, 5.305, 21.093], [-5.168, 3.16, 21.093], [-4.078, 1.016, 21.093], [-8.439, 3.964, 21.093], [-7.349, 1.82, 21.093], [-11.71, 4.769, 21.093], [-10.619, 2.624, 21.093], [-9.529, 0.479, 21.093], [-14.98, 5.573, 21.093], [-13.89, 3.428, 21.093], [-12.8, 1.284, 21.093], [-17.16, 4.233, 21.093], [-16.07, 2.088, 21.093], [-20.431, 5.037, 21.093], [-19.341, 2.892, 21.093], [-18.251, 0.748, 21.093], [-22.611, 3.696, 21.093], [-21.521, 1.552, 21.093]]}, "structure_relaxed_by_DFT": {"cell_angstrom": [[0.0, 5.63, 0.0], [-22.894, 0.0, 0.0], [0.0, 0.0, 26.593]], "elements": ["N", "N", "N", "N", "N", "N", "N", "N", "Mo", "Mo", "Mo", "Mo", "Mo", "Mo", "Mo", "Mo", "Mo", "Mo", "Mo", "Mo", "Mo", "Mo", "Mo", "Mo", "N", "N", "N", "N", "N", "N", "N", "N", "N", "N", "N", "N", "N", "N", "N", "N", "Mo", "Mo", "Mo", "Mo", "Mo", "Mo", "Mo", "Mo", "Mo", "Mo", "Mo", "Mo", "Mo", "Mo", "Mo", "Mo", "N", "N", "N", "N", "N", "N", "N", "N", "N", "N", "N", "N", "N", "N", "N", "N", "Mo", "Mo", "Mo", "Mo", "Mo", "Mo", "Mo", "Mo", "Mo", "Mo", "Mo", "Mo", "Mo", "Mo", "Mo", "Mo", "N", "N", "N", "N", "N", "N", "N", "N", "N", "N", "N", "N", "N", "N", "N", "N", "Mo", "Mo", "Mo", "Mo", "Mo", "Mo", "Mo", "Mo", "Mo", "Mo", "Mo", "Mo", "Mo", "Mo", "Mo", "Mo", "N", "N", "N", "N", "N", "N", "N", "N", "Ni", "Ni", "Ni", "Ni", "Ni", "Ni", "Ni", "Ni", "Ni", "Ni", "Ni", "Ni", "Ni", "Ni", "Ni", "Ni", "Ni", "Ni", "Ni", "Ni", "Ni", "Ni", "Ni", "Ni", "Ni", "Ni", "Ni", "Ni", "Ni", "Ni", "Ni", "Ni", "Ni", "Ni", "Ni", "Ni", "Ni", "Ni", "Ni", "Ni", "Ni", "Ni", "Ni", "Ni", "Ni", "Ni", "Ni", "Ni", "Ni", "Ni", "Ni", "Ni", "Ni", "Ni", "Ni", "Ni", "Ni", "Ni", "Ni", "Ni", "Ni", "Ni", "Ni", "Ni", "Ni", "Ni", "Ni", "Ni", "Ni", "Ni", "Ni", "Ni", "Ni", "Ni", "Ni", "Ni", "Ni", "Ni", "Ni", "Ni", "Ni", "Ni", "Ni", "Ni"], "positions_angstrom": [[-4.288, 4.186, 5.59], [-10.011, 4.186, 5.59], [-15.734, 4.186, 5.59], [-21.458, 4.186, 5.59], [-1.424, 4.196, 5.5], [-7.148, 4.196, 5.5], [-12.871, 4.196, 5.5], [-18.594, 4.196, 5.5], [-2.812, 2.825, 6.243], [-8.536, 2.825, 6.243], [-14.259, 2.825, 6.243], [-19.982, 2.825, 6.243], [-0.028, 5.572, 6.238], [-5.752, 5.572, 6.238], [-11.475, 5.572, 6.238], [-17.199, 5.572, 6.238], [-0.038, 2.823, 6.262], [-5.762, 2.823, 6.262], [-11.485, 2.823, 6.262], [-17.209, 2.823, 6.262], [-2.816, 5.578, 6.24], [-8.539, 5.578, 6.24], [-14.262, 5.578, 6.24], [-19.986, 5.578, 6.24], [-1.422, 1.383, 5.604], [-7.145, 1.383, 5.604], [-12.868, 1.383, 5.604], [-18.592, 1.383, 5.604], [-4.288, 1.391, 6.772], [-10.011, 1.391, 6.772], [-15.735, 1.391, 6.772], [-21.458, 1.391, 6.772], [-0.004, 4.248, 7.83], [-5.728, 4.248, 7.83], [-11.451, 4.248, 7.83], [-17.174, 4.248, 7.83], [-2.849, 4.162, 7.829], [-8.572, 4.162, 7.829], [-14.296, 4.162, 7.829], [-20.019, 4.162, 7.829], [-4.236, 0.009, 8.526], [-9.959, 0.009, 8.526], [-15.682, 0.009, 8.526], [-21.406, 0.009, 8.526], [-1.493, 0.021, 8.553], [-7.216, 0.021, 8.553], [-12.94, 0.021, 8.553], [-18.663, 0.021, 8.553], [-4.334, 2.782, 8.55], [-10.057, 2.782, 8.55], [-15.781, 2.782, 8.55], [-21.504, 2.782, 8.55], [-1.375, 2.792, 8.59], [-7.099, 2.792, 8.59], [-12.822, 2.792, 8.59], [-18.546, 2.792, 8.59], [0.0, 1.276, 9.42], [-5.723, 1.276, 9.42], [-11.447, 1.276, 9.42], [-17.17, 1.276, 9.42], [-2.862, 1.454, 9.421], [-8.585, 1.454, 9.421], [-14.309, 1.454, 9.421], [-20.032, 1.454, 9.421], [-1.434, 4.206, 10.27], [-7.155, 4.2, 10.264], [-12.879, 4.19, 10.263], [-18.601, 4.197, 10.273], [-4.292, 4.241, 10.226], [-10.014, 4.234, 10.234], [-15.741, 4.243, 10.239], [-21.465, 4.251, 10.23], [-22.849, 2.805, 11.057], [-5.69, 2.792, 11.04], [-11.396, 2.779, 11.043], [-17.123, 2.796, 11.071], [-2.825, 5.625, 11.13], [-8.542, 5.602, 11.135], [-14.263, 5.606, 11.132], [-19.988, 5.626, 11.126], [-2.915, 2.826, 11.125], [-8.632, 2.805, 11.122], [-14.364, 2.804, 11.12], [-20.087, 2.822, 11.122], [-5.756, 5.573, 11.108], [-11.49, 5.56, 11.123], [-17.216, 5.574, 11.131], [-0.05, 5.584, 11.109], [-4.305, 1.393, 11.862], [-10.022, 1.36, 11.862], [-15.755, 1.348, 11.873], [-21.482, 1.384, 11.862], [-1.429, 1.439, 11.856], [-7.146, 1.408, 11.857], [-12.863, 1.414, 11.856], [-18.589, 1.454, 11.864], [-2.881, 4.247, 12.763], [-8.586, 4.213, 12.763], [-14.316, 4.212, 12.768], [-20.043, 4.245, 12.765], [-0.094, 4.28, 14.198], [-5.735, 4.225, 14.226], [-11.387, 4.159, 14.225], [-17.212, 4.231, 14.269], [-1.446, 0.033, 13.45], [-7.131, -0.015, 13.451], [-12.839, -0.016, 13.468], [-18.582, 0.024, 13.438], [-4.326, 0.025, 13.45], [-10.034, -0.021, 13.475], [-15.764, -0.031, 13.504], [-21.516, 0.008, 13.438], [-1.43, 2.842, 13.444], [-7.137, 2.801, 13.423], [-12.832, 2.814, 13.406], [-18.596, 2.849, 13.475], [-4.338, 2.851, 13.437], [-10.018, 2.799, 13.444], [-15.788, 2.818, 13.442], [-21.524, 2.85, 13.453], [-2.898, 1.49, 14.21], [-8.562, 1.383, 14.197], [-14.298, 1.433, 14.066], [-20.059, 1.428, 14.073], [-0.017, 1.43, 14.178], [-5.732, 1.416, 14.152], [-11.446, 1.395, 14.178], [-17.175, 1.412, 14.311], [-3.402, 2.732, 15.836], [-2.519, 0.509, 15.833], [-1.266, 4.098, 15.767], [-6.813, 3.667, 15.833], [-5.712, 1.411, 15.954], [-4.612, 4.789, 15.845], [-8.913, 2.315, 15.833], [-8.01, 5.73, 15.859], [-12.291, 3.15, 15.894], [-11.207, 0.949, 15.923], [-10.135, 4.375, 15.786], [-15.608, 3.929, 15.807], [-14.413, 1.792, 15.846], [-13.445, 5.21, 15.932], [-17.73, 2.41, 15.926], [-16.571, 0.421, 15.936], [-20.869, 3.272, 15.915], [-19.9, 1.05, 15.849], [-18.665, 4.536, 15.775], [-23.111, 1.889, 15.926], [-22.013, 5.345, 15.935], [-2.96, 4.468, 17.55], [-1.867, 2.341, 17.606], [-0.834, 0.173, 17.593], [-6.283, 5.31, 17.591], [-5.139, 3.147, 17.589], [-4.065, 0.984, 17.606], [-8.461, 3.991, 17.555], [-7.356, 1.85, 17.605], [-11.72, 4.809, 17.603], [-10.594, 2.662, 17.592], [-9.558, 0.496, 17.608], [-15.005, 5.6, 17.635], [-13.936, 3.457, 17.581], [-12.812, 1.331, 17.606], [-17.156, 4.231, 17.63], [-16.046, 2.12, 17.615], [-20.361, 5.011, 17.576], [-19.307, 2.869, 17.627], [-18.264, 0.718, 17.613], [-22.592, 3.658, 17.6], [-21.497, 1.514, 17.609], [-3.53, 2.759, 19.326], [-2.44, 0.614, 19.326], [-1.349, 4.099, 19.326], [-6.8, 3.563, 19.326], [-5.71, 1.418, 19.326], [-4.62, 4.903, 19.326], [-8.981, 2.222, 19.326], [-7.89, 5.708, 19.326], [-12.251, 3.027, 19.326], [-11.161, 0.882, 19.326], [-10.071, 4.367, 19.326], [-15.522, 3.831, 19.326], [-14.432, 1.686, 19.326], [-13.341, 5.172, 19.326], [-17.702, 2.491, 19.326], [-16.612, 0.346, 19.326], [-20.972, 3.295, 19.326], [-19.882, 1.15, 19.326], [-18.792, 4.635, 19.326], [-23.153, 1.954, 19.326], [-22.063, 5.44, 19.326], [-2.985, 4.501, 21.06], [-1.894, 2.357, 21.06], [-0.804, 0.212, 21.06], [-6.255, 5.306, 21.06], [-5.165, 3.161, 21.06], [-4.075, 1.016, 21.06], [-8.436, 3.965, 21.06], [-7.345, 1.82, 21.06], [-11.706, 4.769, 21.06], [-10.616, 2.625, 21.06], [-9.526, 0.48, 21.06], [-14.976, 5.574, 21.06], [-13.886, 3.429, 21.06], [-12.796, 1.284, 21.06], [-17.157, 4.233, 21.06], [-16.067, 2.088, 21.06], [-20.427, 5.038, 21.06], [-19.337, 2.893, 21.06], [-18.247, 0.748, 21.06], [-22.608, 3.697, 21.06], [-21.518, 1.552, 21.06]]}, "run_times": ["search of a film's placings with PET-MAD (212 atoms): 276 s on 16 vCPUs (AMD EPYC).", "r²SCAN+rVV10 relaxation of a slab (212 atoms): 915 s on 60 vCPUs (AMD EPYC).", "r²SCAN+rVV10 relaxation of a slab, 4 runs (84 to 128 atoms): 73 to 1,041 s each on 16 vCPUs (AMD EPYC)."]}